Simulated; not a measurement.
{"formula": "RbRu(NH3)6(ClO4)2Cl2", "space_group": "R-3", "property": "magnetic ground state among collinear orders", "method": {"name": "r²SCAN+rVV10", "program": "dft", "known_error": "On insulators without a U in our tests, it told rightly whether a magnet has a net moment or is an antiferromagnet in 124 of 135, missed measured ordered moments by 0.4 μB on average, and gave an order to 9 of 22 that really have none. Its competing phases and elements may have used any of our builds. Put on one zero, their energies agreed within 0.13 meV per atom in nine of ten, but about one magnetic run in fifty ended in another state."}, "notes": ["The moments are spins alone, and a site's is that within a sphere whose radius is about 0.4 of its atom's shortest bond.", "Without a U, the gap in r²SCAN+rVV10 of a compound with moments on an open d shell can be several times too narrow."], "caution": "Some of these results are doubtful; see the notes after them.", "structure": {"cell": {"a": 7.05, "c": 27.145}, "sites": [["Rb", "3a", 0, 0, 0], ["Ru", "3b", 0, 0, 0.5], ["O", "6c", 0, 0, 0.3681], ["O", "18f", 0.0853, 0.2216, 0.7034], ["N", "18f", 0.0479, 0.5499, 0.1234], ["H", "18f", -0.0065, 0.683, 0.4447], ["H", "18f", 0.0431, 0.4632, 0.0929], ["H", "18f", 0.0855, 0.5502, 0.8554], ["Cl", "6c", 0, 0, 0.1226], ["Cl", "6c", 0, 0, 0.3148]], "relaxed_in": "r²SCAN+rVV10", "starting_structure": "a measured one from the Crystallography Open Database"}, "values": {"magnetic_order": "ferromagnetic", "kind_of_order_is_decided_in_this_method": false, "net_moment_μB_per_formula_unit": 1.0, "magnetisation_T": 0.03, "site_moments_μB": {"Ru": 0.71}, "list_of_orders": [{"order": "parallel spins", "energy_meV_per_magnetic_atom": 0}, {"order": "spins opposed in 2/3 of the Ru–Ru pairs at 7.05 Å and 1/3 at 9.92 Å", "energy_meV_per_magnetic_atom": 0.0}, {"order": "spins opposed in 2/3 of the Ru–Ru pairs at 7.05 Å and 2/3 at 9.92 Å", "energy_meV_per_magnetic_atom": 0.0}, {"order": "spins opposed in none of the Ru–Ru pairs at 7.05 Å and all at 9.92 Å", "energy_meV_per_magnetic_atom": 3.3}]}, "ground_state": {"method": "r²SCAN+rVV10", "program": "dft", "energy_above_hull_meV_per_atom": 399}, "notes_on_the_results": {"notes": ["By their coarse meshes of k-points, the list's energies can be several meV off.", "The magnetic order is undecided, since the lowest states are too close to rank with confidence. One of them has opposed spins and no net moment, and the values are for another.", "This is the lowest state found from five collinear starts. The list's distances and energies, per Ru, are from rougher runs with fewer k-points, on the structure relaxed from parallel spins. With the full k-points, and relaxed only where that promised a gain, the best other state lies within 0.1 meV per Ru of it. The list leaves out the state without moments, which lies at +545.", "Holding a net 3 μB per Ru in place of 1 costs 3.2 eV with no atom moved, so that wasn't relaxed. Holding a net 5 μB per Ru in place of 1 costs 5.2 eV with no atom moved, so that wasn't relaxed.", "The ground state leaves out spin–orbit coupling, which is strong on Ru, and can change or remove the moments, and with them the order and any gap."]}}